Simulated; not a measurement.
{"fragment": "Mo(PF2)", "formula": "MoPF2", "face": "Mo(110)", "about": "Part of a network of reactions for the thermal atomic layer deposition of Mo on itself. The slab was cut from the crystal at rev-vdW-DF2's lattice (a = 3.149 Å), and is 6.7 Å thick, with its lowest 50% of atoms held. In rev-vdW-DF2's tests of this slab with Cl, CO and an adatom, a finer k-mesh than the energies' moved an energy of adsorption by up to 0.03 eV (1.5%), a wider cell (where the site was the same) by 0.02 eV (0.8%), and more held layers by 0.02 eV (0.9%), where the percentages are of those energies' mean size. ", "method": "Plane-wave PAW DFT. rev-vdW-DF2 made the structures and vibrations, from starts that learned potentials proposed, and r²SCAN+rVV10, optB88-vdW and RPBE are single points on those structures. optB88-vdW is close kin to rev-vdW-DF2, so their agreement shows little, and RPBE has no dispersion, so it binds large fragments too weakly. A star marks what is adsorbed. Each fragment is alone in its cell on a clean face, where a film that grows is crowded and rough. Energies are electronic, with no zero-point energy unless they say so. The slab is Mo64, with its lowest 32 atoms held, in a cell of 1.12 nm² by 22.5 Å, with a dipole correction. Its k-mesh is 2×2 shifted for structures and 3×3 for energies, which are extrapolated from a Gaussian smearing of 0.2 eV. Each energy had a search for lower electronic states. rev-vdW-DF2's also tested for a magnet, and the other methods have spin only where it found one. Free molecules and solids were relaxed in rev-vdW-DF2 too, in cells and meshes of their own, and each method has one cutoff for them and the slab. Atoms count as bonded within 1.22 times the sum of their covalent radii plus 0.1 Å, and hollows of different stacking aren't told apart. Wavenumbers are with the slab held still, so by the reduced mass the stretch of a bond to one of its atoms is too low, by up to about half where that atom is much the lighter.", "search": "The learned potential PET-MAD relaxed 112 starts, which were made by docking it at random sites. It then tried 64 changes to the lowest. Another learned potential relaxed 144 more starts. DFT relaxed 5 of the proposed structures.", "known_errors": ["Against 9 binding energies of H, O and small molecules on Ru, Rh and Ir, derived from measurements, the mean absolute error was 0.33 eV (29% of the mean size) in rev-vdW-DF2, 0.49 (43%) in r²SCAN+rVV10, 0.33 (29%) in optB88-vdW and 0.29 (25%) in RPBE. In rev-vdW-DF2, all of them were too strong. RPBE's error is mostly that of NH₃ and two alkanes, which it binds too weakly or not at all. In rev-vdW-DF2, 7 differences between them of over 0.2 eV (0.61 on average) were 25% off, and 100% had the right sign. So rev-vdW-DF2 missed our pass mark (0.2 eV and 25%, with differences under 50% off and 85% right in sign). Trends between faces are barely tested. No measured case had a halogen, a precursor or a large ligand, or was on Mo or a compound.", "In all 26 whole reactions that were checked against tabulated enthalpies (of metal halides, carbonyls and RuO₄), all four methods put the way from the gaseous precursor to the film too far uphill, by a mean 1.6 to 1.9 eV a molecule (47% to 57% of the mean size). Their spread doesn't show this error, and how it's shared among the steps is unknown.", "A random 75 early fragments were searched again, about three times as hard and from another seed. In rev-vdW-DF2 that found a state over 0.1 eV lower (3% of a mean formation energy) in 6 of them, by at most 0.8 eV. The larger ones among them had had about 50 to 65 starts on PET-MAD, where later ones have 112."], "first_starts_that_became_something_else_on_PET-MAD": {"Mo(PF)* + F*": 41, "Mo(PF)F*": 20, "MoP* + 2 F*": 13, "Mo* + PF2*": 5, "others": 4}, "formation_energy_eV": {"reaction": "Mo(solid) + 2 HF(g) + PH3(g) → Mo(PF2)* + 2.5 H2(g)", "rev-vdW-DF2": -1.47, "r²SCAN+rVV10": -1.62, "optB88-vdW": -1.59, "RPBE": -0.84, "range": "0.78 eV, 57% of their mean size (0.15 eV without RPBE)", "signs": "agree"}, "in_rev-vdW-DF2": {"bonded": "Mo to 4 Mo; P to 3 Mo", "bonds_to_the_slab_Å": {"Mo1–Mo(s)": [2.44, 2.46, 2.7, 3.08], "P3–Mo(s)": [2.42, 2.73, 2.76]}, "own_bonds_Å": {"Mo1–P3": 2.47, "F2–P3": 1.66, "P3–F4": 1.65}, "bader_charge_e": -0.59, "bader_charges_e": {"Mo1": 0.11, "F2": -0.81, "P3": 0.9, "F4": -0.8}, "work_function_eV": {"clean": 4.84, "with_it": 4.97}, "d_band_centre_of_the_bonded_atoms_when_clean_eV": -0.21, "largest_move_of_a_slab_atom_Å": 0.08, "wavenumbers_cm-1": "35 64 86 112 143 148 191 205 299 372 626 667", "poses_and_their_eV_above_it_on_the_structures_mesh": [["Mo to 4 Mo; P to 3 Mo", 0.0], ["Mo to 4 Mo; P to 2 Mo", 0.05], ["Mo to 4 Mo; P to 3 Mo; F to 1 Mo", 0.08]], "structure_Å": "Mo1 0.00 0.00 1.88; F2 1.59 -2.95 2.94; P3 0.29 -2.44 2.04; F4 -0.72 -2.70 3.31; Mo(s) -1.16 -1.16 0.07; Mo(s) -2.06 1.42 0.08; Mo(s) 1.64 -1.14 0.06; Mo(s) 0.70 1.43 0.01; Mo(s) -0.21 -3.72 0.05"}, "doubts": ["Some of these results are doubtful; see the notes after them."], "notes_on_the_results": {"doubts": ["In DFT 2 of its 5 starts didn't stay whole, and the lowest of those became Mo(PF)F*, so this minimum may be a high and short-lived one, whose energy is no guide to how strongly the face binds it."]}, "run_times": ["a search for a fragment's poses with the learned potential PET-MAD (68 atoms): 565 s on 16 vCPUs (AMD EPYC).", "relaxations with a learned potential, and not DFT (68 atoms): 22 s on one shared H100.", "rev-vdW-DF2 relaxation of a slab, 6 runs (64 to 68 atoms): 29 to 399 s each on 16 vCPUs (AMD EPYC).", "rev-vdW-DF2 single point on a slab, with a search for lower electronic states, 4 runs (64 to 68 atoms): 19 to 390 s each on 16 vCPUs (AMD EPYC).", "r²SCAN+rVV10 single point on a slab, with a search for lower electronic states, 2 runs (64 to 68 atoms): 123 to 237 s each on 16 vCPUs (AMD EPYC).", "optB88-vdW single point on a slab, with a search for lower electronic states, 2 runs (64 to 68 atoms): 37 to 55 s each on 16 vCPUs (AMD EPYC).", "RPBE single point on a slab, with a search for lower electronic states, 2 runs (64 to 68 atoms): 32 to 43 s each on 16 vCPUs (AMD EPYC).", "rev-vdW-DF2 force constants of an adsorbate by finite differences in the DFT code (68 atoms): 463 s on 16 vCPUs (AMD EPYC)."]}